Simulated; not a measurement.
{"formula": "Ca3OSe2", "space_group": "C2/c", "property": "relaxed structure and formation energy", "method": {"name": "r²SCAN", "program": "dft", "known_error": "On compounds other than oxides and halides in our tests, it missed measured formation enthalpies by 0.06 eV per atom and volumes by 1.6% on average. Its competing phases and elements may have used any of our builds. Put on one zero, their energies agreed within 0.13 meV per atom in nine of ten, but about one magnetic run in fifty ended in another state."}, "notes": ["A learned potential took the relaxation's first steps, and DFT finished it. No distortion of lower symmetry was looked for, except any that an order of spins or orbitals brings, so the crystal may be unstable against one.", "The hull is built from a list of measured and predicted phases of these elements, in the same method. Most of those were relaxed by a learned potential and then loosely by DFT, which in a few left the potential's cell as it was.", "A label such as Ca1 counts that element's sites, in the structure's order.", "The formation energy is relative to fcc Ca, O₂ molecules and trigonal Se.", "Our list of phases has no other structure of this formula, so none was compared.", "The gap in r²SCAN is typically 20 to 30% too narrow, by our tests."], "values": {"formation_energy_eV_per_atom": -2.52, "energy_above_hull_meV_per_atom": 103, "cohesive_energy_eV_per_atom": 4.88, "band_gap_eV": 3.46, "gap_is_direct": true, "least_direct_gap_eV": 3.46, "density_g_per_cm3": 3.48, "volume_Å3_per_atom": 23.37, "magnetic_order": "none", "dimensions_of_bonding": 3, "is_polar": false, "nearest_neighbours_Å": {"Ca–O": 2.18, "Ca–Se": 2.95}, "neighbours": {"Ca1": "2 O at 2.20 Å (175° apart) and 4 Se (2 at 3.12 and 2 at 3.15 Å)", "Ca2": "2 O at 2.21 Å (109° apart) and 4 Se (2 at 3.06 and 2 at 3.12 Å) [CaO₂Se₄ octahedron, angles 74 to 109°]", "Ca3 and Ca4": "1 O at 2.18 to 2.20 Å, 5 Se at 2.95 to 3.48 Å and 1 Ca at 3.34 to 3.37 Å [CaOSe₅ octahedron, uneven bonds, angles 69 to 104°]", "O": "4 Ca (1 at 2.18, 2 at 2.20 and 1 at 2.21 Å)", "Se1": "7 Ca at 2.98 to 3.48 Å", "Se2": "7 Ca at 2.95 to 3.38 Å"}, "lowest_mixture_of_other_formulas": [{"formula": "CaSe", "space_group": "Fm-3m", "share_of_atoms": 0.667, "formation_energy_eV_per_atom": -2.324, "structure_is_from": "the Materials Project"}, {"formula": "CaO", "space_group": "Fm-3m", "share_of_atoms": 0.333, "formation_energy_eV_per_atom": -3.219, "structure_is_from": "the Materials Project"}], "energy_above_that_mixture_meV_per_atom": 103}, "structure": {"cell": {"a": 6.369, "b": 12.688, "c": 13.916, "beta": 94.04}, "sites": [["Ca", "4e", 0, 0.0107, 0.25], ["Ca", "4e", 0, 0.4027, 0.25], ["Ca", "8f", 0.1859, 0.3281, 0.8681], ["Ca", "8f", 0.2321, 0.0953, 0.5349], ["O", "8f", 0.2241, 0.4966, 0.8368], ["Se", "8f", 0.2227, 0.207, 0.3464], ["Se", "8f", 0.2384, 0.1042, 0.9258]], "relaxed_in": "r²SCAN", "before_relaxation": {"source": "a calculated one from the Alexandria database", "space_group": "C2/c", "cell": {"a": 6.438, "b": 12.754, "c": 13.988, "beta": 94.01}, "sites": [["Ca", "4e", 0, 0.0111, 0.25], ["Ca", "4e", 0, 0.4026, 0.25], ["Ca", "8f", 0.1829, 0.3285, 0.8686], ["Ca", "8f", 0.2285, 0.0956, 0.5348], ["O", "8f", 0.2244, 0.4969, 0.8368], ["Se", "8f", 0.2227, 0.2072, 0.3462], ["Se", "8f", 0.2378, 0.1044, 0.9258]]}}, "notes_on_the_results": {"notes": ["Through its 1 to 2 O and 4 to 5 Se, each Ca shares faces with 1 to 4 Ca, edges with 3 to 10 Ca, and corners with 10 to 12 Ca (Ca–Se/O–Ca 101 to 163°).", "No moments survive from a start with parallel spins.", "The band gap is direct, at Γ."]}, "run_times": {"relaxation_and_ground_state": ["The learned potential PET-MAD, first guess at the structure, which DFT may not use (24 atoms): 13 s on 4 vCPUs (AMD EPYC).", "r²SCAN single point (24 atoms, 16 k-points, spin-polarised): 26 s on 4 vCPUs (Intel Xeon).", "r²SCAN single point (24 atoms, 80 k-points): 11 s on 16 vCPUs (AMD EPYC).", "r²SCAN relaxation (24 atoms, 16 k-points, 4 steps): 12 s on 16 vCPUs (AMD EPYC).", "r²SCAN single point with band energies, 2 runs (24 atoms, 16 k-points): 22 s (bands at 67 k-points) and 22 s (bands at 13 k-points) on 16 vCPUs.", "r²SCAN single point with band energies (24 atoms, 16 k-points, bands at 8 k-points): 43 s on 4 vCPUs (Intel Xeon).", "Together these used 23 vCPU-minutes."]}}